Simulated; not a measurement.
{"formula": "Cs3Sc2As3", "space_group": "P2_1/m", "property": "spin–orbit splittings at the band edges", "method": {"name": "r²SCAN with spin–orbit coupling", "program": "dft", "known_error": "In our tests on 11 semiconductors with no atom heavier than tellurium, r²SCAN's split-off energies were typically 5% under the measured ones (in Carrier and Wei, arXiv:cond-mat/0403409), while its gaps are usually too narrow, and its spin splittings have had only one test against measurement (Sakano et al., arXiv:1205.3005)."}, "notes": ["The bands, and so the gap, were made self-consistent with spin–orbit coupling, with no atom moved.", "The crystal has an inversion, which with time reversal keeps every level twofold, so no band's spins are split.", "Coordinates of k are in the reciprocal axes of the conventional cell."], "caution": "The crystal's structure or ground state is in some doubt; see the notes after the results.", "values": {"r²SCAN_gap_without_the_coupling_eV": 0.71, "r²SCAN_gap_with_the_coupling_eV": 0.71, "valence_top_at": "zone-boundary point k = (0.5, 0, −0.5)", "conduction_bottom_at": "zone-boundary point k = (0.5, 0, 0)", "valence_spin_splitting_meV": 0, "valence_spin_splitting_coefficient_α_eV_Å": 0, "conduction_spin_splitting_meV": 0, "conduction_spin_splitting_coefficient_α_eV_Å": 0}, "structure": {"cell": {"a": 8.021, "b": 6.641, "c": 11.493, "beta": 110.23}, "sites": [["Cs", "2e", 0.0172, 0.25, 0.1412], ["Cs", "2e", 0.348, 0.25, 0.9433], ["Cs", "2e", 0.9613, 0.25, 0.5902], ["Sc", "4f", 0.4854, 0.5011, 0.3427], ["As", "2e", 0.3405, 0.25, 0.468], ["As", "2e", 0.665, 0.25, 0.259], ["As", "2e", 0.7235, 0.25, 0.8192]], "relaxed_in": "r²SCAN+rVV10", "starting_structure": "a guess, made by putting other elements into another crystal's structure, and relaxing or resizing it with learned potentials"}, "ground_state": {"method": "r²SCAN+rVV10", "program": "dft", "energy_above_hull_meV_per_atom": 17, "magnetic_order": "none"}, "notes_on_the_results": {"notes": ["Without the coupling, neither edge is a threefold level that lies clear of the other bands, so no split-off energy is given.", "The remaining notes are on the crystal's structure and ground state.", "At its size, the gap in r²SCAN+rVV10 is typically 20 to 40% too narrow, by our tests, and can be under half the real one."]}, "run_times": {"this_property": ["r²SCAN single point (16 atoms, 18 k-points): 20 s on 4 vCPUs (Intel Xeon).", "r²SCAN single point (16 atoms, 72 k-points): 12 s on 16 vCPUs (Intel Xeon).", "r²SCAN single point with band energies, 3 runs (16 atoms, 36 k-points): from 11 s (bands at 22 k-points) to 21 s (bands at 88 k-points) on 16 vCPUs (Intel Xeon), summing to 48 s.", "r²SCAN+SOC single point with band energies (16 atoms, 24 k-points, with a search for the band edges over many further k-points): 33 s on 16 vCPUs (Intel Xeon).", "Together these used 26 vCPU-minutes."]}}